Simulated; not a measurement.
{"property": "adsorption energy", "adsorbate": "Hf(OMe)4", "adsorbate_name": "tetramethoxohafnium", "adsorbate_formula": "C4H12HfO4", "surface": "bare Mo(110)", "series": ["Adsorption of compounds of Hf on bare Mo(110), changing the ligands", "Adsorption of Hf(OMe)4 on the close-packed faces of bare metals, changing the metal", "Adsorption of Hf(OMe)4 on the metals, nitrides and oxides that meet in selective deposition, changing the surface"], "definition": "The energy of the slab with one adsorbate, less those of the relaxed clean slab and the free adsorbate, so that a negative one means binding. It has no zero-point, thermal or spin–orbit term.", "method": "Plane-wave PAW DFT, with a dipole correction and Gaussian smearing of 0.2 eV, extrapolated to none. r²SCAN+rVV10 relaxed the slabs at a cutoff of 570 eV with a Γ-centred 3×3 mesh. rev-vdW-DF2 and vdW-DF2 each relaxed the lowest structure and its references again, with no search of its own (so a looser form may be lower in it) and with the slab scaled to its own lattice, at 510 eV (570 for vdW-DF2). The free adsorbate is in a box, at Γ with 0.01 eV of smearing, relaxed from a conformer that the learned potential OrbMol chose. The DFT code's cutoffs are the middle of a smooth edge, and its single points have its search for lower electronic states. The slab's runs have no spin.", "slab": "The slab was cut from the bulk crystal, with 4 atomic layers. The lowest 2 are held at the bulk's places. Its cell has 64 Mo, and one adsorbate on one side, which is 0.89 per nm².", "search": "The learned potential PET-MAD with D3 and another learned potential proposed poses from 240 starts and 48 further moves. DFT took a few steps in 10 trials, and went on to relax 3. The search was for the whole molecule, and didn't look for its reactions, whose products may lie much lower. Starts were put in contact, so a barrier may lie between the gas and a structure here.", "known_errors": "Against 16 measured energies of NH₃ and small organic molecules on Cu, Ag, Au and Pt, r²SCAN+rVV10 failed our check. It missed them by 0.22 eV on average (31% of their mean), always binding too strongly, and changes between like cases by 0.22 eV (42%). The other methods' errors in the energies were 11% in rev-vdW-DF2, 34% in vdW-DF2 and 55% in RPBE (4 cases). None of those adsorbates had Hf. Against the RPA on its own structures, on Cu, Ru, Mo and TiN, r²SCAN+rVV10 bound molecules more strongly by 0.42 eV on average (44%, in 38 cases), and atoms and radicals by 0.45 eV (12%, in 17). rev-vdW-DF2 did so by 21% and 13%. In 70 random cases, two searches that were at least as thorough as this one differed by over 0.05 eV in five (by up to 1.2 eV, or about 50%), and in a sixth only one of them found a minimum with the molecule whole. So a lower structure is missed in a few per cent or more. In 25 cases, 1.3 to 2 times the area moved the energy by 0.02 eV on average (1%), and 0.19 at most. On ten metallic faces two more held layers moved CO's and O's energies by 0.06 eV on average (2%), and by 0.13 at most.", "notes": ["The energies count from a single molecule, but its vapour can be largely dimers or larger clusters, from which it would bind less strongly."], "adsorption_energy_eV": {"r²SCAN+rVV10": -3.31, "rev-vdW-DF2": -2.88, "vdW-DF2": -2.03}, "agreement": "The 3 functionals agree on the sign. They span 1.28 eV, or 39% of r²SCAN+rVV10's value.", "log10_of_the_desorption_rate_per_s": {"about": "Only an estimate, which takes the binding energy for the barrier. Its prefactor of 1e16 per second is assumed, and could be off by two or three powers of ten. Each 0.1 eV of error in the energy is about another, and r²SCAN+rVV10 mostly binds too strongly, so the true rate is probably higher, and may lie outside the range. A reaction may come first.", "150 °C": {"r²SCAN+rVV10": -23, "range_over_the_functionals": [-23, -8]}, "300 °C": {"r²SCAN+rVV10": -13, "range_over_the_functionals": [-13, -2]}}, "in_r²SCAN+rVV10": {"geometry": {"about": "A bond here is a distance within 0.4 Å of the sum of two covalent radii, or 0.3 Å with H.", "binding": "Its Hf is bonded to 1 Mo of the surface; 3 of its O are each bonded to 1 Mo of the surface.", "bonds_to_the_surface": {"adsorbate Hf (which had bonds to 4 O) to surface Mo": {"ang": [2.78], "bond_index_ICOBI": [0.6]}, "adsorbate O (which had bonds to 1 C and 1 Hf) to surface Mo": {"ang": [2.11, 2.13, 2.14], "bond_index_ICOBI": [0.4, 0.38, 0.39]}}, "height_of_its_lowest_O_over_the_outermost_Mo_ang": 2.19, "its_most_changed_bonds_free_and_adsorbed_ang": {"Hf–O": [[1.916, 2.117], [1.916, 2.116], [1.916, 2.097], [1.916, 1.919]], "C–O": [[1.391, 1.42], [1.392, 1.42], [1.391, 1.416], [1.392, 1.399]]}, "largest_move_in_the_slab_but_for_H_ang": {"Mo": 0.18}, "shortest_distance_to_its_periodic_images_ang": 4.11}, "parts_of_the_energy_eV": {"straining_the_slab": 0.42, "straining_the_adsorbate": 3.04, "between_its_periodic_images_without_the_slab": -0.02, "joining_the_two_in_those_shapes": -6.75}, "rVV10's_term_within_the_whole_eV": -0.93, "bader_charges_e": {"net_on_the_adsorbate's_atoms": -0.49, "at_its_closest_bonds_before_and_after": {"adsorbate Hf (which had bonds to 4 O)": [2.65, 2.23], "adsorbate O (which had bonds to 1 C and 1 Hf)": [-1.27, -1.23], "surface Mo": [-0.07, -0.35]}}, "dipole_of_the_free_adsorbate_debye": 0.01, "work_function_clean_and_covered_eV": [4.74, 3.59], "d_band_centre_of_the_clean_site_from_the_fermi_level_eV": {"Mo": -0.22}, "other_relaxed_structures": [{"binding": "2 of its O are each bonded to 1 Mo of the surface; 1 of its O is bonded to 2 Mo of the surface.", "closest_bonds": ["adsorbate O (which had bonds to 1 C and 1 Hf) to surface Mo, 2.23 Å", "adsorbate O (which had bonds to 1 C and 1 Hf) to surface Mo, 2.24 Å"], "energy_from_the_same_zero_eV": -2.96}], "structure": {"about": "In Å, from the slab's nearest atom, with z along the outward normal.", "cell_ang": [[10.891, 0.0, 0.0], [-3.63, 10.268, 0.0], [0.0, 0.0, 31.0]], "adsorbate": ["Hf -1.61 1.62 2.24", "C -0.04 -1.04 2.97", "O -0.16 0.09 2.11", "H -0.88 -1.73 2.81", "H 0.89 -1.57 2.76", "H -0.04 -0.69 4.01", "C -3.98 -0.40 2.80", "O -2.84 -0.07 2.03", "H -3.78 -0.21 3.86", "H -4.85 0.22 2.50", "H -4.23 -1.45 2.66", "C -4.05 3.53 2.98", "O -3.52 2.53 2.12", "H -3.74 3.33 4.01", "H -5.14 3.53 2.91", "H -3.68 4.52 2.68", "C -0.46 3.54 4.63", "O -1.03 2.57 3.80", "H 0.13 4.24 4.04", "H -1.24 4.10 5.15", "H 0.19 3.07 5.37"], "nearest_atoms_of_the_slab": ["Mo 0.00 0.00 0.00", "Mo -2.79 -0.06 -0.10", "Mo -3.65 2.60 -0.01", "Mo -0.89 2.61 -0.26", "Mo -5.50 -0.02 -0.20", "Mo -4.56 5.12 -0.18", "Mo -4.59 -2.61 -0.20", "Mo 0.88 -2.60 -0.18", "Mo -1.85 -2.61 -0.20", "Mo -1.83 5.14 -0.17", "Mo -6.40 2.55 -0.18", "Mo 2.69 0.00 -0.19", "Mo 1.80 2.56 -0.16"]}}, "as_the_other_functionals_relaxed_it": {"rev-vdW-DF2": {"lattice_longer_by_percent": 0.1, "bond_from_its_Hf_to_Mo_ang": 2.78}, "vdW-DF2": {"lattice_longer_by_percent": 2.7, "bond_from_its_Hf_to_Mo_ang": 2.87}}, "orbital_levels_from_the_vacuum_eV": {"about": "An empty level within 1.2 eV of the vacuum is left out.", "r²SCAN+rVV10": {"free_adsorbate": {"highest_filled": -6.27}}}, "runs_below": "They are those on the slab with its adsorbate, and any that ran out of memory. The references' had like inputs, and are left out with their warnings. The first steps were stopped after six on purpose, which the DFT code can call a failure.", "run_times": ["run in the DFT code that needed more memory, 3 runs: 59 to 1,180 s each on 8 vCPUs (AMD EPYC).", "relaxations with a learned potential, and not DFT (85 atoms): 42 s on one shared H100.", "search for poses with the learned potential PET-MAD-S 1.6.0 and D3 (85 atoms): 1,107 s on 16 vCPUs (AMD EPYC).", "r²SCAN+rVV10 first steps from several poses in the DFT code, 3 runs (85 atoms): 1,041 to 2,293 s each on 8 vCPUs (AMD EPYC).", "r²SCAN+rVV10 relaxation, 2 runs (85 atoms): 1,183 to 1,547 s each on 8 vCPUs (AMD EPYC).", "r²SCAN+rVV10 relaxation (85 atoms): 737 s on 16 vCPUs (AMD EPYC).", "r²SCAN+rVV10 single point, 2 runs (85 atoms): 380 to 648 s each on 16 vCPUs (AMD EPYC).", "rev-vdW-DF2 relaxation (85 atoms): 844 s on 8 vCPUs (AMD EPYC).", "rev-vdW-DF2 single point (85 atoms): 101 s on 16 vCPUs (AMD EPYC).", "vdW-DF2 relaxation (85 atoms): 630 s on 16 vCPUs (AMD EPYC).", "vdW-DF2 single point (85 atoms): 127 s on 16 vCPUs (AMD EPYC)."]}